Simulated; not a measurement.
{"formula": "Mg3HgS4", "space_group": "Pmn2_1", "property": "point defect", "of": {"defect": "interstitial Mg"}, "method": {"name": "HSE06 supercell at one k-point, with the atoms held where r²SCAN left them after a search in PBEsol, and corrected for its size", "program": "VASP 6.6.1, with our DFT code for the band gap and the permittivities, and pydefect 0.10.1 for the correction", "known_error": "This sort of defect wasn't checked systematically, but donors' levels deeper than 0.1 eV were 0.3 eV from measured ones on average, and anion vacancies' 0.5 eV."}, "notes": ["Charges from +2 to 0 were calculated, in a supercell of 48 atoms whose images lie 9.6 Å apart. There, at one mean-value k-point, away from Γ, VASP relaxed seven defect structures with PBEsol, and then, with r²SCAN, the best at each charge that the defect held. A relaxation stops, often at its first step in the second functional, once it is predicted to gain under 4 meV more in the first or 8 meV in the second, and that gain is counted. One that runs out of steps may have up to 50 meV left. The size correction (after Kumagai and Oba) uses a static permittivity of 8.0 to 8.7 by axis.", "VASP then ran HSE06 on three of the defect's structures and on the perfect cell, with the atoms held. Those are the states that were stable in r²SCAN or might become so, and the hybrid hasn't tested any other charge. The valence-band top is the perfect cell's highest level, moved by r²SCAN's step from its k-point to the true top, and the gap of 3.2 eV is HSE06's by our DFT code. These values leave out spin–orbit coupling, which hardly changes the ground state's gap.", "Only its likeliest places were calculated, so a lower one may have been missed. Only the nearest neighbours are listed, so longer bonds may be left out.", "The remaining notes are on the crystal's structure and ground state.", "The gap in r²SCAN is typically 20 to 30% too narrow, by our tests."], "caution": "Some of these results are doubtful; see the notes after them.", "values": {"host_band_gap_eV": 3.22, "stable_charges": [2, 0], "further_charges_may_be_stable": true, "transition_levels": [{"charges": "+2/0", "above_valence_band_eV": 2.13, "below_conduction_band_eV": 1.09}]}, "structure": {"cell": {"a": 8.114, "b": 7.025, "c": 6.585}, "sites": [["Mg", "2a", 0, 0.1684, 0], ["Mg", "4b", 0.2501, 0.6662, 0.0005], ["Hg", "2a", 0, 0.8333, 0.4975], ["S", "2a", 0, 0.1791, 0.6277], ["S", "2a", 0, 0.8351, 0.1064], ["S", "4b", 0.2413, 0.3389, 0.1282]], "relaxed_in": "r²SCAN", "starting_structure": "a calculated one from the Alexandria database"}, "ground_state": {"method": "r²SCAN", "program": "our DFT code", "energy_above_hull_meV_per_atom": 29, "magnetic_order": "none"}, "notes_on_the_results": {"notes": ["As the Fermi level rises through the gap, the defect's charge goes from +2 to 0. (+2/0) lies 2.13 eV above the valence-band top and 1.09 eV below the conduction-band bottom. It takes more than one electron at once (negative U), and there the charge +1 lies 0.28 eV higher. No negative state was found to be stable in the gap.", "Counting from the valence-band top, the study from r²SCAN's energies, in the same gap, has (+2/0) at 2.03 eV.", "At a charge of +2, it has 6 S at 2.51 to 2.91 Å and 3 Mg at 2.92 Å. At a charge of 0, it has 3 S at 2.44 Å and 1 Hg at 2.58 Å, and one S atom has moved 1.5 Å towards it.", "At a charge of 0 at least one starting structure didn't settle, or rearranged the whole cell, and is left out. No run was made at a negative charge, since the search stops where PBEsol shows no level of the defect's own for more electrons, so such a state isn't ruled out.", "HSE06 often makes so wide a gap too narrow, by a few tenths of an eV or, in the widest, by over 2 eV, so levels may lie further from one edge or both than is given, and one just inside the true gap may be missed."]}, "run_times": {"this_property": ["Our DFT code, r²SCAN single point (16 atoms, 36 k-points): 15 s on 4 vCPUs (AMD EPYC).", "Our DFT code, HSE06 single point (16 atoms, 36 k-points): 96 s on 16 vCPUs (AMD EPYC).", "Our DFT code, r²SCAN single point with band energies (16 atoms, 54 k-points, bands at 4 k-points): 17 s on 4 vCPUs (AMD EPYC).", "Our DFT code, r²SCAN DFPT Γ-point phonons, permittivity and Born charges with their ground state (16 atoms, 48 k-points, further k-points of its own for the field's response): 66 s on 16 vCPUs (AMD EPYC).", "pydefect, finite-size charge corrections, 9 runs: 2 to 3 s each on 4 vCPUs, summing to 20 s.", "Its runs, timed or not, include those on the perfect crystal, and the semilocal search for the defect's structures."]}}